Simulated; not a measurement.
{"formula": "LiAgIn2Se4", "space_group": "I-4", "property": "effective masses", "method": {"name": "r²SCAN+rVV10 without spin–orbit coupling or phonons, as the bare bands' conductivity masses, averaged over each edge's carriers at 300 K", "program": "The DFT code and BoltzTraP2 26.3.1", "known_error": "In our tests against HSE06 with spin–orbit coupling, r²SCAN's mean masses were 8% off for the electrons of 12 semiconductors and 13% off for the holes of nine, which were mostly too light."}, "notes": ["A carrier's mass is the harmonic mean over directions.", "The distance to the next band is the least at one k-point, among the states within 0.1 eV of the edge.", "Spin–orbit coupling on its heavy atoms can change the masses markedly.", "The remaining notes are on the crystal's structure and ground state.", "r²SCAN+rVV10 puts Cu's and Ag's filled d levels too high, so such a compound's gap is typically 0.6 to 1.1 eV too narrow, and can close."], "structure": {"cell": {"a": 6.04, "c": 11.713}, "sites": [["Li", "2a", 0, 0, 0], ["Ag", "2c", 0, 0.5, 0.25], ["In", "2b", 0, 0, 0.5], ["In", "2d", 0, 0.5, 0.75], ["Se", "8g", 0.2421, 0.2489, 0.8789]], "relaxed_in": "r²SCAN+rVV10", "starting_structure": "a calculated one, made by putting other elements into a structure from the Materials Project or the Crystallography Open Database and relaxing it with the learned potential PET-OMat"}, "values": {"electron_mass_mₑ": 0.17, "electron_density_of_states_mass_mₑ": 0.16, "effective_density_of_conduction_states_at_300_K_per_cm3": 1.6e+18, "conduction_bottom_at": "Γ", "distance_to_the_next_conduction_band_eV": 1.77, "hole_mass_mₑ": 0.99, "hole_masses_by_direction_mₑ": {"in the ab plane": 0.97, "along c": 1.0}, "hole_density_of_states_mass_mₑ": 2.1, "effective_density_of_valence_states_at_300_K_per_cm3": 7.6e+19, "valence_top_at": "Γ", "distance_to_the_next_valence_band_eV": 0.0}, "ground_state": {"method": "r²SCAN+rVV10", "program": "dft", "energy_above_hull_meV_per_atom": 0, "magnetic_order": "none"}, "run_times": {"this_property": ["r²SCAN+rVV10 single point with band energies (8 atoms, 4×4×4 k-mesh, bands at 39 k-points): 10 s on 4 vCPUs (AMD EPYC).", "r²SCAN+rVV10 single point with band energies, 5 runs (8 atoms, 4×4×4 k-mesh): from 9 s (bands at 259 k-points) to 28 s (bands at 238 k-points) on 16 vCPUs, summing to 81 s.", "BoltzTraP2, band interpolation and Boltzmann transport (8 atoms, 4 bands, 772 irreducible k-points): 20 s on 4 vCPUs (Intel Xeon).", "Together these used 24 vCPU-minutes."]}}